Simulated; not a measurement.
{"formula": "RbAgSe3", "space_group": "C2/c", "property": "relaxed structure and formation energy", "method": {"name": "r²SCAN+rVV10", "program": "dft"}, "notes": ["A learned potential took the relaxation's first steps, and DFT finished it. No distortion of lower symmetry was looked for, except any that an order of spins or orbitals brings, so the crystal may be unstable against one.", "The hull is built from a list of measured and predicted phases of these elements, in the same method. Most of those were relaxed by a learned potential and then loosely by DFT, which in a few left the potential's cell as it was.", "In our tests the cohesive energies of 22 transition metals missed by 0.4 eV per atom on average, and a compound carries its elements' errors in proportion.", "A label such as Se1 counts that element's sites, in the structure's order.", "The formation energy is relative to bcc Rb, fcc Ag and trigonal Se.", "Our list of phases has no other structure of this formula, so none was compared.", "r²SCAN+rVV10 puts Cu's and Ag's filled d levels too high, so such a compound's gap is typically 0.6 to 1.1 eV too narrow, and can close."], "caution": "Some of these results are doubtful; see the notes after them.", "values": {"formation_energy_eV_per_atom": -0.502, "energy_above_hull_meV_per_atom": 37, "cohesive_energy_eV_per_atom": 2.92, "band_gap_eV": 0.66, "gap_is_direct": false, "least_direct_gap_eV": 1.15, "density_g_per_cm3": 4.9, "volume_Å3_per_atom": 29.15, "magnetic_order": "none", "dimensions_of_bonding": 3, "is_polar": false, "nearest_neighbours_Å": {"Se–Se": 2.41, "Ag–Se": 2.5, "Rb–Se": 3.44}, "neighbours": {"Rb": "10 Se at 3.44 to 3.92 Å and 1 Ag at 3.44 Å [1 more Se at 4.32 Å]", "Ag": "4 Se (2 at 2.50 and 2 at 2.86 Å, the nearest two 162° apart) [AgSe₄, with angles of 83, 107, 120 and 162°]", "Se1": "2 Se at 2.41 Å (107° apart) and 4 Rb (2 at 3.65 and 2 at 3.91 Å)", "Se2": "1 Se at 2.41 Å, 2 Ag at 2.50 and 2.86 Å and 2 Rb at 3.44 and 3.48 Å"}, "lowest_mixture_of_other_formulas": [{"formula": "Rb2Se5", "space_group": "P2_12_12_1", "share_of_atoms": 0.538, "formation_energy_eV_per_atom": -0.71, "structure_is_from": "the Materials Project"}, {"formula": "RbAg3Se2", "space_group": "C2/m", "share_of_atoms": 0.277, "formation_energy_eV_per_atom": -0.509, "structure_is_from": "the Materials Project"}, {"formula": "AgSe2", "space_group": "Pa-3", "share_of_atoms": 0.185, "formation_energy_eV_per_atom": -0.088, "structure_is_by_analogy": true}], "energy_above_that_mixture_meV_per_atom": 37}, "structure": {"cell": {"a": 6.541, "b": 11.874, "c": 7.79, "beta": 105.54}, "sites": [["Rb", "4e", 0, 0.1668, 0.25], ["Ag", "4e", 0, 0.4568, 0.25], ["Se", "4e", 0, 0.8032, 0.25], ["Se", "8f", 0.2414, 0.4237, 0.0554]], "relaxed_in": "r²SCAN+rVV10", "before_relaxation": {"source": "a calculated one from the Alexandria database", "space_group": "C2/c", "cell": {"a": 6.649, "b": 12.666, "c": 7.94, "beta": 107.16}, "sites": [["Rb", "4e", 0, 0.1557, 0.25], ["Ag", "4e", 0, 0.4487, 0.25], ["Se", "4e", 0, 0.8089, 0.25], ["Se", "8f", 0.2334, 0.4216, 0.0554]]}}, "notes_on_the_results": {"notes": ["With a gap as narrow as this crystal's, r²SCAN+rVV10 can put the wrong valley lowest, as it does in Ge.", "Through its 4 Se, Ag shares edges with 2 Ag. That count leaves out Rb.", "No moments survive from a start with parallel spins.", "The band gap is indirect, from a point near k = (0.52, 0, 0.09) to the zone-boundary point k = (0, 1, 0). The least direct gap lies at a point near k = (0.34, 1, −0.38). Here k is in the reciprocal axes of the conventional cell."], "on_the_method": {"known_error": "On compounds with a large volume per atom in our tests, it missed measured formation enthalpies by 0.06 eV per atom and volumes by 1.7% on average. Its competing phases and elements may have used any of our builds. Put on one zero, their energies agreed within 0.13 meV per atom in nine of ten, but about one magnetic run in fifty ended in another state."}}, "run_times": {"relaxation_and_ground_state": ["The learned potential PET-MAD, first guess at the structure, which DFT may not use (10 atoms): 13 s on 4 vCPUs (Intel Xeon).", "r²SCAN+rVV10 single point (10 atoms, 40 k-points, spin-polarised): 13 s on 4 vCPUs (AMD EPYC).", "r²SCAN+rVV10 single point, 2 runs (10 atoms): 9 s (180 k-points) and 10 s (192 k-points) on 16 vCPUs.", "r²SCAN+rVV10 relaxation (10 atoms, 80 k-points, 8 steps): 15 s on 16 vCPUs (AMD EPYC).", "r²SCAN+rVV10 single point with band energies, 3 runs (10 atoms, 80 k-points): from 7 s (bands at 35 k-points) to 13 s (bands at 30 k-points) on 16 vCPUs, summing to 32 s.", "Together these used 19 vCPU-minutes."]}}